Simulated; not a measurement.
{"material": "amorphous As₁₉Ge₉S₇₂", "nominal_atomic_percent": {"As": 19.0, "Ge": 9.0, "S": 72.0}, "how_its_cells_were_made": "A learned potential (a NEP) cooled 6 melts of about 100 atoms (starting temperature 1200 K) at 0.7 K/ps, under 0.3 GPa, and another, PET-MAD, annealed them. VASP, in r²SCAN+rVV10 without spin, then relaxed each glass's atoms and volume at 0 K. The melts were cooled under a load, which was chosen to bring six trial glasses near their measured densities. So fast a quench leaves more disorder than a real glass has, and the composition may really crystallise or unmix.", "cell": "Number 3 of 6. One cell's values scatter about the glass's.", "atoms_in_the_cell": {"As": 18, "Ge": 9, "S": 70}, "structure": {"method": "A learned potential's quench, last relaxed in r²SCAN+rVV10 by our DFT code.", "cubic_cell_side_angstrom": 13.736, "positions_angstrom": {"As": [[3.31, 11.96, 13.07], [2.88, 12.6, 5.35], [11.15, 12.82, 4.83], [6.6, 0.64, 7.81], [10.99, 11.36, 11.07], [4.12, 1.84, 6.16], [5.37, 1.15, 11.2], [7.98, 11.11, 7.36], [4.94, 4.21, 4.02], [3.39, 5.75, 10.14], [6.14, 10.28, 0.33], [9.01, 8.38, 0.4], [9.36, 13.71, 12.38], [6.06, 9.44, 9.99], [13.08, 7.18, 13.55], [13.71, 9.24, 2.14], [4.11, 3.74, 12.57], [13.52, 4.91, 10.68]], "Ge": [[0.73, 11.46, 11.44], [12.76, 6.85, 7.91], [9.21, 2.73, 4.41], [10.05, 5.87, 8.29], [10.62, 2.07, 1.48], [10.25, 5.55, 0.66], [11.11, 9.96, 4.01], [2.98, 9.72, 4.57], [3.9, 7.01, 3.95]], "S": [[4.95, 5.72, 11.78], [9.85, 4.06, 9.64], [2.14, 4.43, 5.79], [9.33, 0.33, 2.07], [12.36, 0.97, 0.62], [6.53, 11.58, 12.19], [11.55, 2.51, 6.97], [10.34, 11.85, 13.21], [4.72, 8.99, 3.35], [5.03, 12.94, 4.43], [7.93, 1.26, 3.27], [6.0, 2.49, 12.9], [12.33, 0.65, 7.29], [6.84, 9.65, 5.96], [11.85, 11.78, 2.92], [3.84, 1.44, 2.22], [11.3, 5.96, 6.43], [0.33, 8.68, 7.53], [6.98, 4.91, 8.78], [4.93, 8.13, 8.47], [9.29, 9.65, 8.47], [7.95, 6.46, 7.76], [3.98, 9.83, 13.51], [6.31, 2.45, 6.41], [12.36, 5.58, 1.3], [3.41, 10.72, 6.51], [0.34, 5.13, 8.52], [6.82, 8.22, 13.43], [0.94, 2.06, 12.2], [0.12, 9.4, 10.77], [11.14, 10.85, 6.05], [5.11, 5.96, 5.48], [0.58, 3.28, 5.06], [0.01, 2.61, 10.46], [1.12, 11.56, 13.63], [13.58, 2.6, 0.08], [0.96, 2.84, 3.08], [1.92, 11.43, 3.64], [13.23, 9.98, 8.83], [3.66, 5.35, 2.51], [12.16, 9.17, 0.47], [9.93, 6.88, 12.63], [1.94, 7.76, 4.76], [4.65, 13.34, 2.45], [11.21, 2.92, 3.46], [9.52, 3.49, 0.17], [8.16, 4.73, 4.39], [1.13, 7.55, 1.19], [8.1, 4.85, 10.47], [8.24, 8.6, 4.94], [11.3, 7.32, 9.51], [12.37, 8.18, 3.75], [1.69, 5.65, 11.69], [6.29, 11.35, 8.78], [1.8, 1.02, 2.79], [13.13, 13.69, 5.51], [9.09, 6.83, 2.06], [9.48, 12.86, 10.28], [9.52, 2.35, 6.62], [8.27, 9.03, 10.17], [3.73, 2.64, 10.61], [7.18, 13.31, 13.05], [8.93, 9.85, 3.41], [6.84, 4.65, 2.84], [3.27, 7.99, 9.68], [7.12, 1.64, 9.77], [2.79, 12.04, 10.82], [4.32, 0.36, 7.89], [12.82, 12.78, 10.76], [2.96, 3.39, 7.36]]}}, "density": {"method": "The volume that VASP's r²SCAN+rVV10 gave after the learned potential's quench.", "known_error": "It was about 4% under the measured density in 32 chalcogenide glasses and films.", "g_per_cm3": 2.72}, "thermal_conductivity": {"method": "Calculated by the harmonic theory of Allen and Feldman, in r²SCAN+rVV10 without spin, by our plane-wave PAW DFT code. That relaxed the cell's atoms again at its volume, to 0.003 eV/Å, and found its force constants by perturbation theory, at 300 eV and Γ. They were interpolated to 4×4×4 wavevectors, with the long-ranged forces of the Born charges. A mode's diffusivity sums its couplings to the others by the heat flux, and we gave that sum's delta function a Gaussian's standard deviation of 0.62 meV, which is four spacings of the lower half of the modes. The modes have Bose–Einstein statistics, and the structure is frozen at every temperature. Anharmonicity, the long free paths of sound waves, any electrons' heat and a film's interfaces are left out.", "known_error": "It usually reads low, and it failed its check on changes. For about 35 chalcogenide glasses and films at room temperature, it gave a median of about 0.75 of the measured value, and 0.6 to 1.15 for eight in ten. Most bulk selenides read about 0.7, as did Ge₂Sb₂Te₅, the best-measured film, while one laboratory's films and two Te-rich glasses mostly read high. It followed the changes among bulk Ge–Ga–Se glasses, but among like tellurides it did worse than assuming none. Other temperatures are unchecked, and many such glasses soften or crystallise below 600 K.", "cautions": ["Some of these results are doubtful; see the notes after them."], "at_300_k_w_per_m_k": 0.165, "along_x_y_and_z_at_300_k_w_per_m_k": [0.197, 0.176, 0.121], "by_temperature_w_per_m_k": {"100 K": 0.138, "150 K": 0.152, "200 K": 0.159, "250 K": 0.162, "300 K": 0.165, "400 K": 0.167, "500 K": 0.168, "600 K": 0.169}, "notes_on_the_results": {"cautions": ["In this cell, some interpolated modes away from Γ are imaginary, and are left out."]}}, "dielectric_response": {"method": "Perturbation theory in r²SCAN+rVV10 by our DFT code, on one shifted k-point, with the ions' part from the harmonic modes at Γ. One soft mode can dominate that part in a cell.", "known_error": "These weren't checked against measurements, and defect levels in a quenched cell's gap can inflate them. In 99 chalcogenide cells the electronic constant was a median 6% above that of a method in VASP, and the static one 9%.", "electronic_dielectric_constant": 5.17, "static_dielectric_constant": 6.83, "mean_born_charges_e": {"As": 1.85, "Ge": 2.45, "S": -0.79}}, "run_times": ["r²SCAN+rVV10 relaxation, perturbation theory with a field and Allen–Feldman sums in our DFT code (97 atoms): 541 s on 16 vCPUs (AMD EPYC)."]}